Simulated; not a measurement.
{"formula": "SrHfGeO5", "space_group": "C2/c", "property": "Seebeck coefficient against doping and temperature", "of": {"carriers": "holes"}, "method": {"name": "Boltzmann equation at a constant relaxation time, on HSE06's bands with spin–orbit coupling, as our own script fitted them to its levels and r²SCAN's", "program": "The DFT code and BoltzTraP2 26.3.1", "known_error": "In our only tests with gaps over 1 eV in r²SCAN, on three oxides and TiCoSb, whose gaps reach 2.2 eV, it fell short of all 14 measured coefficients, typically by a third."}, "notes": ["BoltzTraP2 interpolated the bands from 440 k-points that symmetry leaves distinct, and misses further points near the edges by about 2 meV.", "Each mass is that of one parabolic band with as many holes and the same conductivity or Seebeck coefficient.", "While one sign of carrier conducts, the coefficient depends on how the relaxation time changes with energy, and not on its length. The second set of values has scattering in proportion to the density of states, which in doped crystals missed measurements by more, nearly always falling short, and sometimes had the wrong sign.", "The highest power factor is sought among the dopings of 10¹⁷ to 10²¹ per cm³ that give the coefficient the carriers' own sign, and leave the Fermi level within 0.5 eV of the gap.", "Doping only moves the Fermi level in the static crystal's bands, which is crude at 10²¹ per cm³. Phonon drag and polarons are left out, and whether the crystal can be so doped or so heated isn't calculated.", "The remaining notes are on the crystal's structure and ground state.", "The gap in r²SCAN is typically 20 to 30% too narrow, by our tests."], "caution": "Some of these results are doubtful; see the notes after them.", "structure": {"cell": {"a": 6.971, "b": 9.315, "c": 7.512, "beta": 113.49}, "sites": [["Sr", "4e", 0, 0.3304, 0.25], ["Hf", "4a", 0, 0, 0], ["Ge", "4e", 0, 0.6827, 0.25], ["O", "4e", 0, 0.074, 0.25], ["O", "8f", 0.1006, 0.2095, 0.6143], ["O", "8f", 0.1856, 0.4344, 0.9128]], "relaxed_in": "r²SCAN", "starting_structure": "a calculated one from the Alexandria database"}, "values": {"net_doping_per_cm3": [1e+18, 1e+19, 1e+20, 1e+21], "seebeck_coefficient_microvolt_per_K": {"300 K": [680, 482, 286, 95], "600 K": [741, 543, 345, 148], "900 K": [780, 581, 383, 186]}, "seebeck_coefficient_with_scattering_by_density_of_states_microvolt_per_K": {"300 K": [624, 427, 240, 87], "600 K": [707, 509, 312, 115], "900 K": [745, 546, 348, 148]}, "seebeck_coefficient_by_axis_microvolt_per_K": {"best conducting": {"300 K": [681, 483, 287, 94], "600 K": [736, 538, 339, 140], "900 K": [770, 572, 374, 175]}, "second": {"300 K": [621, 423, 229, 270], "600 K": [909, 711, 514, 314], "900 K": [906, 708, 509, 303]}, "third": {"300 K": [690, 494, 311, 103], "600 K": [793, 596, 402, 245], "900 K": [873, 675, 478, 289]}}, "conductivity_over_relaxation_time_1e18_per_ohm_m_s": {"300 K": [0.025, 0.25, 2.5, 22], "600 K": [0.019, 0.18, 1.8, 16], "900 K": [0.013, 0.13, 1.3, 11]}, "conductivity_over_relaxation_time_by_axis_1e18_per_ohm_m_s": {"best conducting": {"300 K": [0.074, 0.74, 7.3, 64], "600 K": [0.053, 0.53, 5.2, 45], "900 K": [0.036, 0.36, 3.5, 30]}, "second": {"300 K": [0.0013, 0.013, 0.12, 0.62], "600 K": [0.0014, 0.014, 0.15, 1.8], "900 K": [0.002, 0.02, 0.2, 2.2]}, "third": {"300 K": [0.00076, 0.0075, 0.071, 0.59], "600 K": [0.00087, 0.0087, 0.086, 0.8], "900 K": [0.00087, 0.0087, 0.087, 0.87]}}, "fermi_level_below_the_valence_band_top_eV": {"300 K": [-0.14, -0.08, -0.02, 0.07], "600 K": [-0.34, -0.22, -0.1, 0.04], "900 K": [-0.57, -0.39, -0.21, -0.02]}, "conductivity_mass_in_electron_masses": {"300 K": [1.1, 1.1, 1.1, 1.3], "600 K": [1.5, 1.5, 1.5, 1.8], "900 K": [2.2, 2.2, 2.2, 2.5]}, "seebeck_mass_in_electron_masses": {"300 K": [4.3, 4.3, 4.2, 3.4], "600 K": [3.4, 3.4, 3.4, 3.0], "900 K": [3.1, 3.1, 3.0, 2.8]}, "highest_power_factor_over_relaxation_time_1e10_W_per_m_K2_s": {"300 K": 28, "600 K": 37, "900 K": 39}, "doping_at_that_power_factor_per_cm3": {"300 K": 4e+20, "600 K": 6e+20, "900 K": 9e+20}, "seebeck_coefficient_at_that_power_factor_microvolt_per_K": {"300 K": 172, "600 K": 190, "900 K": 193}, "gap_of_these_bands_eV": 5.46}, "ground_state": {"method": "r²SCAN", "program": "dft", "energy_above_hull_meV_per_atom": 0, "magnetic_order": "none"}, "notes_on_the_results": {"notes": ["The bands are r²SCAN's, corrected by a fit to HSE06's own levels at 40 k-points. Near the edges the fit misses a point that is left out of it by about 2 meV, on average.", "The bands have a gap of 5.46 eV, against a gap of 4.34 eV in r²SCAN with spin–orbit coupling.", "Within 0.3 eV of their top, the valence bands have maxima at Γ (one valley), at a point near k = (0.28, 0, −0.1) (2 valleys, 0.18 eV lower), at a point near k = (0.47, 0, −0.43) (2 valleys, 0.18 eV lower) and at Γ (one valley, 0.29 eV lower). Here k is in the reciprocal axes of the conventional cell. Valleys with a barrier of under 15 meV between them count as one.", "The values without an axis are for grains of all orientations side by side. In so low a symmetry the axes are the conductivity's principal ones, which are found anew at each doping and temperature. It can conduct under 5% as well along the second and along the third as it does at best, so the coefficient there is of little use."]}, "run_times": {"this_property": ["r²SCAN+SOC single point with band energies, 8 runs (16 atoms, 45 k-points): from 15 s (bands at 10 k-points) to 53 s (bands at 88 k-points) on 16 vCPUs (AMD EPYC), summing to 4.1 min.", "Gaussian-process model of a hybrid's correction to the bands, 3 runs: 2 to 4 s each on 4 vCPUs (AMD EPYC), summing to 9 s.", "HSE06+SOC single point with band energies, 4 runs (16 atoms, 3×3×3 k-mesh, light settings): from 45 s (bands at 6 k-points) to 66 s (bands at 9 k-points) on 32 vCPUs (AMD EPYC), summing to 3.7 min.", "BoltzTraP2, band interpolation and Boltzmann transport (16 atoms, 11 bands, 440 irreducible k-points): 7 s on 4 vCPUs (AMD EPYC).", "BoltzTraP2, band interpolation and search for valleys (16 atoms, 11 bands, 440 irreducible k-points): 4 s on 4 vCPUs (AMD EPYC).", "Together these used 3.1 vCPU-hours."]}}